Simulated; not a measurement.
{"formula": "CaZn2Sb2", "space_group": "P-3m1", "property": "point defect", "of": {"defect": "Sb on Zn's site"}, "method": {"name": "r²SCAN+rVV10 supercell at one k-point, searched from several starting structures in PBEsol, corrected for its size, and set against HSE06's band edges", "program": "VASP 6.6.1, with our DFT code for the band edges and the permittivity, and pydefect 0.10.1 for the correction"}, "notes": ["Only the nearest neighbours are listed, so longer bonds may be left out.", "The remaining notes are on the crystal's structure and ground state.", "With spin–orbit coupling a gap in r²SCAN+rVV10 is usually too narrow, so it needn't be nearer the real one than the gap without."], "caution": "Some of these results are doubtful; see the notes after them.", "values": {"host_band_gap_eV": 0.5, "stable_charges": [1, -1], "further_charges_may_be_stable": true, "transition_levels": [{"charges": "+1/-1", "above_valence_band_eV": 0.26, "below_conduction_band_eV": 0.24}], "formation_energy_with_fermi_level_at_valence_band_top_eV": {"+1": 1.75, "0": 2.02, "-1": 2.27}, "formation_energy_with_fermi_level_in_mid_gap_eV": 2.0, "growth_for_these_energies": {"favours_the_defect": "most", "chemical_potentials_from_elements_at_0_K_eV": {"Sb": 0.0, "Zn": -0.23}, "in_equilibrium_with": ["elemental Sb", "solid Ca₁₁Zn₆Sb₁₂ (structure by analogy)"]}, "opposite_growth": {"chemical_potentials_from_elements_at_0_K_eV": {"Sb": -0.3, "Zn": -0.04}, "in_equilibrium_with": ["solid Ca₄Zn₅₁ from the Materials Project", "solid Ca₁₁Zn₆Sb₁₂ (structure by analogy)"], "adds_to_formation_energy_eV": 0.49}, "capture_of_a_carrier": {"charge_before": 0, "captures": "electron", "zero_phonon_line_eV": 0.26, "relaxation_energy_eV": 0.23, "mean_phonon_energy_meV": 9, "huang_rhys_factor": 25.3, "classical_barrier_to_nonradiative_capture_eV": 0.0, "emission_peak_if_radiative_eV": null, "emission_width_at_300_K_eV": null}}, "structure": {"cell": {"a": 4.42, "c": 7.413}, "sites": [["Ca", "1a", 0, 0, 0], ["Zn", "2d", "1/3", "2/3", 0.3684], ["Sb", "2d", "1/3", "2/3", 0.7422]], "relaxed_in": "r²SCAN+rVV10", "starting_structure": "a measured one from the Crystallography Open Database"}, "ground_state": {"method": "r²SCAN+rVV10", "program": "our DFT code", "energy_above_hull_meV_per_atom": 0, "magnetic_order": "none"}, "notes_on_the_results": {"notes": ["Charges from +3 to −1 were calculated, in a supercell of 50 atoms whose images lie 10.7 Å apart. There, at one mean-value k-point, away from Γ, VASP relaxed 15 defect structures with PBEsol, and then, with r²SCAN+rVV10, the best at each charge that the defect held. A relaxation stops, often at its first step in the second functional, once it is predicted to gain under 4 meV more in the first or 8 meV in the second, and that gain is counted. One that runs out of steps may have up to 50 meV left. The size correction (after Kumagai and Oba) uses a static permittivity of 19 to 22 by axis, from our DFT code's perturbation theory with r²SCAN. That functional gives this crystal a direct gap of only 0.16 eV, so the permittivity is a rough one, from a coarse k-mesh that avoids the points of high symmetry.", "Aligned by the mean electrostatic potential, HSE06's valence-band top lies 0.13 eV below r²SCAN+rVV10's, and its conduction-band bottom 0.24 eV above r²SCAN+rVV10's, whose gap is 0.14 eV with the supercell's settings. Spin–orbit coupling is left out, and may narrow that gap by up to a few tenths of an eV. Unless it is said below, a deep level stays put while those edges move, so its depth changes by that edge's shift.", "The level (+1/−1) takes more than one electron at once, but there the charge 0 lies 0.02 eV higher, so near that a negative U isn't shown.", "At a charge of +1, it has 4 Sb at 2.88 to 2.93 Å and 3 Zn at 3.35 to 3.45 Å, where Zn had 4 Sb at 2.68 to 2.77 Å and 3 Zn at 3.21 Å. At a charge of −1, it has 3 Sb at 2.82 to 2.95 Å, 1 Ca at 3.13 Å and 2 Zn at 3.13 to 3.28 Å, where Zn had 4 Sb at 2.68 to 2.77 Å and 3 Zn at 3.21 Å (of which 1 Zn is now 3.94 Å away and 1 Sb is now 3.48 Å away), and lies 0.8 Å off the site.", "At a charge of 0 the defect can capture an electron from the conduction-band bottom, which frees 0.26 eV. The atoms then move, by 6.8 amu^½ Å in mass-weighted distance, and give 0.23 eV to phonons, so the emission peaks at 0.03 eV. By the forces that set off that motion, the phonons' mean energy is 9 meV, and so the Huang–Rhys factor is 25. That makes the band 0.11 eV wide at half its height in the cold, and 0.26 eV at 300 K. The two states' parabolas cross 0.00 eV up, which is the classical barrier to capture without light. Any error in HSE06's gap passes into these energies. This capture is at the level (0/−1), 0.24 eV above the valence-band top and 0.26 eV below the conduction-band bottom. That isn't among the levels above, since the state at a charge of 0 misses being stable by 0.02 eV where it comes nearest. In that state, with one unpaired electron and 40% of the atoms' spin on two Sb, it has 4 Sb at 2.84 to 3.14 Å, 2 Zn at 3.23 to 3.31 Å and 1 Ca at 3.33 Å, where Zn had 4 Sb at 2.68 to 2.77 Å and 3 Zn at 3.21 Å (of which 1 Zn is now 3.67 Å away), and lies 0.4 Å off the site. Stiff modes rule the phonons' mean energy, so the Huang–Rhys factor is a lower bound. By these energies so much of what the capture frees goes to phonons that it would hardly give light, so its peak and width are only for information. In our tests in GaN, this method's emission peaks were 0.15 to 0.9 eV too low.", "The remaining notes are on the crystal's structure and ground state.", "In r²SCAN+rVV10, a gap as narrow as this crystal's is often half the real one, or less."], "on_the_method": {"known_error": "This sort of defect wasn't checked systematically, but donors' levels deeper than 0.1 eV were 0.4 eV from measured ones on average, and anion vacancies' 0.6 eV; formation energies were 0.5 eV off for Schottky and Frenkel pairs, nearly all in halides, and a like calculation of neutral oxygen vacancies was 0.8 eV off."}}, "run_times": {"this_property": ["Our DFT code, r²SCAN single point, 2 runs (5 atoms): 6 s (75 k-points) and 7 s (375 k-points) on 4 vCPUs (AMD EPYC).", "Our DFT code, r²SCAN single point with band energies, 3 runs (5 atoms, 240 k-points): from 7 s (bands at 3 k-points) to 18 s (bands at 139 k-points) on 4 vCPUs, summing to 33 s.", "Our DFT code, HSE06 single point (5 atoms, 144 k-points): 20 s on 16 vCPUs (AMD EPYC).", "Our DFT code, HSE06 single point with band energies (5 atoms, 144 k-points, bands at 4 k-points): 43 s on 16 vCPUs (AMD EPYC).", "Our DFT code, r²SCAN single point with band energies (5 atoms, 196 k-points, bands at 4 k-points): 7 s on 4 vCPUs (AMD EPYC).", "Our DFT code, r²SCAN DFPT permittivity and Born charges with their ground state (5 atoms, 75 k-points): 2.3 min on 4 vCPUs (AMD EPYC).", "Our DFT code, r²SCAN DFPT Γ-point phonons with their ground state (5 atoms, 75 k-points): 4.5 min on 4 vCPUs (AMD EPYC).", "pydefect, finite-size charge corrections, 16 runs: 2 to 3 s each on 4 vCPUs (AMD EPYC), summing to 34 s.", "Its runs, timed or not, include those on the perfect crystal, and any on an element, but not those behind its hull of competing phases."]}}